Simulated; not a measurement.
{"formula": "CaGeIrO6", "space_group": "P-31c", "property": "Bader charges", "method": {"name": "r²SCAN, with Bader's analysis of the density", "program": "our DFT code", "known_error": "In our tests on over 100 crystals, our DFT code's and VASP's mean charges of an element differed by 0.01 e in the median, and by about 0.3 e at most, in perchlorates, where our DFT code's match a calculation with all the electrons."}, "notes": ["A Bader charge is not an oxidation state: in a salt it's usually smaller, and in an alloy it also counts how the atoms share the space.", "Our own script averages the atoms' charges, and gives any maximum of the density on a bond between two like atoms of a non-metal or metalloid to those atoms.", "The values leave out spin–orbit coupling.", "The remaining notes are on the crystal's structure and ground state.", "The magnetic orders were compared without spin–orbit coupling, which is strong on Ir, and can change which is lowest.", "r²SCAN can choose the wrong magnetic order, or give one to a crystal that really has none."], "caution": "The crystal's structure or ground state is in some doubt; see the notes after the results.", "structure": {"cell": {"a": 5.053, "c": 10.042}, "sites": [["Ca", "2b", 0, 0, 0], ["Ge", "2c", "1/3", "2/3", 0.25], ["Ir", "2d", "2/3", "1/3", 0.25], ["O", "12i", 0.0046, 0.3711, 0.1462]], "relaxed_in": "r²SCAN", "starting_structure": "a calculated one from the Alexandria database"}, "values": {"mean_charges_e": {"Ca": 1.68, "Ge": 2.52, "Ir": 2.28, "O": -1.08}, "mean_basin_volumes_Å3": {"Ca": 12.2, "Ge": 6.1, "Ir": 10.8, "O": 13.6}}, "ground_state": {"method": "r²SCAN", "program": "our DFT code", "energy_above_hull_meV_per_atom": 12, "magnetic_order": "antiferromagnetic", "kind_of_order_is_decided_in_this_method": false}, "notes_on_the_results": {"notes": ["The remaining notes are on the crystal's structure and ground state.", "The magnetic order is undecided, since the states that were compared may fill their orbitals differently.", "Without a U, the gap in r²SCAN of a compound with moments on an open d shell can be several times too narrow."]}, "run_times": {"this_property": ["Our DFT code, r²SCAN single point with Bader charges (36 atoms, 90 k-points, spin-polarised): 46 s on 16 vCPUs (AMD EPYC)."]}}